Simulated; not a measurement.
{"formula": "Mg2Pd3Zn", "space_group": "P4/mmm", "property": "relaxed structure and formation energy", "method": {"name": "r²SCAN", "program": "dft", "known_error": "On alloys and other crystals with few anions or none in our tests, it missed measured formation enthalpies by 0.05 eV per atom and volumes by 1.5% on average. Its competing phases and elements may have used any of our builds. Put on one zero, their energies agreed within 0.13 meV per atom in nine of ten, but about one magnetic run in fifty ended in another state."}, "notes": ["DFT took every step of the relaxation. No distortion of lower symmetry was looked for, except any that an order of spins or orbitals brings, so the crystal may be unstable against one.", "The hull is built from a list of measured and predicted phases of these elements, in the same method. Most of those were relaxed by a learned potential and then loosely by DFT, which in a few left the potential's cell as it was.", "In our tests the cohesive energies of 22 transition metals missed by 0.4 eV per atom on average, and a compound carries its elements' errors in proportion.", "The states at the Fermi level are averaged over about 0.1 eV.", "A label such as Pd1 counts that element's sites, in the structure's order.", "The formation energy is relative to hcp Mg, fcc Pd (ferromagnetic in r²SCAN, unlike the real metal; the moments lower that metal by about 10 meV per Pd atom) and hcp Zn."], "caution": "Some of these results are doubtful; see the notes after them.", "structure": {"cell": {"a": 2.988, "c": 10.136}, "sites": [["Mg", "2g", 0, 0, 0.1715], ["Pd", "1c", 0.5, 0.5, 0], ["Pd", "2h", 0.5, 0.5, 0.3461], ["Zn", "1b", 0, 0, 0.5]], "relaxed_in": "r²SCAN", "before_relaxation": {"source": "a calculated one from the Alexandria database", "space_group": "P4/mmm", "cell": {"a": 3.029, "c": 10.145}, "sites": [["Mg", "2g", 0, 0, 0.1714], ["Pd", "1c", 0.5, 0.5, 0], ["Pd", "2h", 0.5, 0.5, 0.3441], ["Zn", "1b", 0, 0, 0.5]]}}, "values": {"formation_energy_eV_per_atom": -0.678, "energy_above_hull_meV_per_atom": 8, "cohesive_energy_eV_per_atom": 3.54, "band_gap_eV": 0.0, "states_at_fermi_level_per_eV_per_atom": 0.25, "unenhanced_sommerfeld_coefficient_mJ_per_K2_per_mol_of_atoms": 0.58, "density_g_per_cm3": 7.95, "volume_Å3_per_atom": 15.09, "magnetic_order": "none", "dimensions_of_bonding": 3, "is_polar": false, "nearest_neighbours_Å": {"Pd–Zn": 2.63, "Mg–Pd": 2.74}, "neighbours": {"Mg": "8 Pd (4 at 2.74 and 4 at 2.76 Å) and 4 Mg at 2.99 Å", "Pd1": "8 Mg at 2.74 Å and 4 Pd at 2.99 Å [cuboctahedron]", "Pd2": "4 Zn at 2.63 Å, 4 Mg at 2.76 Å and 4 Pd at 2.99 Å", "Zn": "8 Pd at 2.63 Å and 4 Zn at 2.99 Å"}, "shortest_distances_of_other_pairs_Å": {"Mg–Zn": 3.33}, "lowest_mixture_of_other_formulas": [{"formula": "MgPd2Zn", "space_group": "P4/mmm", "share_of_atoms": 0.667, "formation_energy_eV_per_atom": -0.67, "structure_is_from": "OQMD"}, {"formula": "MgPd", "space_group": "Pm-3m", "share_of_atoms": 0.333, "formation_energy_eV_per_atom": -0.717, "structure_is_from": "the Materials Project"}], "energy_above_that_mixture_meV_per_atom": 8}, "notes_on_the_results": {"notes": ["Started from a learned potential's guess instead, DFT relaxes the crystal into another form, which isn't clearly lower.", "Another structure of this formula, one from Alexandria in space group Cmmm, lies 1 meV per atom below the crystal, which counts as a tie, and has nearly the same volume.", "No lower state came from starting with parallel spins."]}, "run_times": {"relaxation_and_ground_state": ["The learned potential PET-MAD, first guess at the structure, which DFT may not use (6 atoms): 16 s on 4 vCPUs (AMD EPYC).", "r²SCAN single point, 10 runs (6 atoms): from 5 s (392 k-points, light settings) to 14 s (972 k-points) on 4 vCPUs, summing to 81 s.", "r²SCAN relaxation, 3 runs (6 atoms): from 9 s (243 k-points, 5 steps) to 15 s (392 k-points, 6 steps) on 4 vCPUs, summing to 33 s.", "r²SCAN relaxation (6 atoms, 972 k-points, 5 steps): 11 s on 16 vCPUs (Intel Xeon).", "r²SCAN single point with band energies (6 atoms, 486 k-points, bands at 241 k-points): 11 s on 4 vCPUs (AMD EPYC).", "Together these used 12 vCPU-minutes."]}}